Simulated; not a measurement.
{"formula": "K3Ho3ZrS8", "space_group": "R-3m", "property": "orbital make-up of the electronic states", "method": {"name": "r²SCAN+rVV10, with Löwdin's projections of the states", "program": "our DFT code", "known_error": "In our tests on 61 crystals, our DFT code and VASP agreed within 0.05 eV on a centre and 1 point on a share nine times in ten, but another choice of orbitals often changes a share by 10 to 60% of itself, and typically moves a centre by 0.1 eV, or by 0.3 for an early metal's d and 0.7 for a metal's p."}, "notes": ["Our DFT code projects the states on free atoms' orbitals, made orthogonal by Löwdin's method, and our own script averages over energy, so counts and shares are approximate.", "A shell's centre is the mean energy of the middle 80% of its filled states, over all its element's atoms, and its marks are the means around their 10% and 90% points. Its count includes its share of the bonds, so a formally empty shell has one too.", "Energies are from the valence-band top, and states are counted down to −17 eV. A shell may have gaps between its marks, so its centre is a mean and needn't be a level. Weight in a distant band can pull a mark far out, and the centre too.", "The shares of the highest filled and the lowest empty state are means over any states that are degenerate with them. Those within 0.3 eV can differ, since a flatter band nearby can outweigh that state.", "The rest of the states lies in shells that aren't named, such as most elements' outer s, or in no orbital, as between the atoms. Most metals' empty p shells aren't projected on, so their neighbours' counts and shares take in part of that weight.", "The d shell of Ho is wide enough to take in part of the neighbours' states, so its weight in the filled states can be too high.", "The remaining notes are on the crystal's structure and ground state.", "Ho is calculated as trivalent, with its 4f electrons held in the core, so their moment and levels are left out. Its PAW file is pslibrary's, regenerated with an added f projector that was set by agreement with VASP.", "The gap in r²SCAN+rVV10 is usually too narrow, but the 4f levels that are left out, above all Pr's and Tb's, can really lie inside a wide gap, and make the real one narrower still."], "values": {"filled_shells": {"K 3p": {"electrons_per_atom": 6.0, "centre_eV": -12.81, "lower_mark_eV": -13.0, "upper_mark_eV": -12.4}, "Ho 5d": {"electrons_per_atom": 1.8, "centre_eV": null, "lower_mark_eV": null, "upper_mark_eV": -1.2}, "Zr 4d": {"electrons_per_atom": 2.5, "centre_eV": null, "lower_mark_eV": null, "upper_mark_eV": -1.6}, "S 3p": {"electrons_per_atom": 4.9, "centre_eV": -1.66, "lower_mark_eV": -2.9, "upper_mark_eV": -0.5}}, "shares_within_0.3_eV_of_the_valence_band_top_percent": {"S 3p": 96, "Ho 5d": 2, "Zr 4d": 1, "the rest": 2}, "shares_within_0.3_eV_of_the_conduction_band_bottom_percent": {"Zr 4d": 50, "Ho 5d": 28, "S 3p": 12, "the rest": 10}, "shares_of_the_highest_filled_state_percent": {"S 3p": 99, "the rest": 1}, "shares_of_the_lowest_empty_state_percent": {"Zr 4d": 45, "Ho 5d": 33, "S 3p": 11, "the rest": 11}}, "structure": {"cell": {"a": 7.835, "c": 22.126}, "sites": [["K", "9d", 0.5, 0, 0.5], ["Ho", "9e", 0.5, 0, 0], ["Zr", "3a", 0, 0, 0], ["S", "6c", 0, 0, 0.2659], ["S", "18h", 0.1595, 0.8405, 0.0652]], "relaxed_in": "r²SCAN+rVV10", "starting_structure": "a calculated one from the Alexandria database"}, "ground_state": {"method": "r²SCAN+rVV10", "program": "our DFT code", "energy_above_hull_meV_per_atom": 0, "magnetic_order_without_4f_moments": "none"}, "notes_on_the_results": {"notes": ["Part of Ho 5d lies far down, among the s bands, which pull its lower mark down to −11.3 eV, and can pull its centre too, which comes out at −3.17 eV, so neither is given as a value.", "Part of Zr 4d lies far down, among the s bands, which pull its lower mark down to −9.1 eV, and can pull its centre too, which comes out at −2.80 eV, so neither is given as a value.", "The highest energy at which K 3p holds most of the states is −12.65 eV, and the next band begins 0.40 eV above that."]}, "run_times": {"this_property": ["Our DFT code, r²SCAN+rVV10 single point with density of states (15 atoms, 4×4×4 k-mesh, 9×9×9 k-mesh for the density of states): 20 s on 16 vCPUs (AMD EPYC)."]}}